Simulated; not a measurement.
{"formula": "BaAgAs", "space_group": "P6_3/mmc", "property": "point defect", "of": {"defect": "C on As's site"}, "method": {"name": "r²SCAN+rVV10 supercell at one k-point, searched from several starting structures in PBEsol, corrected for its size, and set against HSE06's band edges", "program": "VASP 6.6.1, with our DFT code for the band edges and the permittivity, and pydefect 0.10.1 for the correction", "known_error": "Twenty-four acceptors' levels were 0.26 eV from measured ones on average, and mostly too deep; formation energies were 0.5 eV off for Schottky and Frenkel pairs, nearly all in halides, and a like calculation of neutral oxygen vacancies was 0.8 eV off."}, "notes": ["Only the nearest neighbours are listed, so longer bonds may be left out."], "caution": "Some of these results are doubtful; see the notes after them.", "structure": {"cell": {"a": 4.607, "c": 8.91}, "sites": [["Ba", "2a", 0, 0, 0], ["Ag", "2c", "1/3", "2/3", 0.25], ["As", "2d", "1/3", "2/3", 0.75]], "relaxed_in": "r²SCAN+rVV10", "starting_structure": "a measured one from the Crystallography Open Database"}, "values": {"host_band_gap_eV": 0.69, "stable_charges": [0, -1], "transition_levels": [{"charges": "0/-1", "above_valence_band_eV": 0.01, "below_conduction_band_eV": 0.68, "kind": "shallow acceptor"}], "formation_energy_with_fermi_level_at_valence_band_top_eV": {"0": 3.63, "-1": 3.64}, "formation_energy_with_fermi_level_in_mid_gap_eV": 3.3, "growth_for_these_energies": {"favours_the_defect": "most", "chemical_potentials_from_elements_at_0_K_eV": {"C": -0.01, "As": -1.76}, "in_equilibrium_with": ["elemental Ag", "solid Ba₃As₂ (structure by analogy)", "solid BaC₆ from the Materials Project"]}}, "ground_state": {"method": "r²SCAN+rVV10", "program": "our DFT code", "energy_above_hull_meV_per_atom": 0, "magnetic_order": "none"}, "notes_on_the_results": {"notes": ["Charges from +1 to −1 were calculated, in a supercell of 48 atoms whose images lie 12.0 Å apart. There, at one mean-value k-point, away from Γ, VASP relaxed 13 defect structures with PBEsol, and then, with r²SCAN+rVV10, the best at each charge that the defect held. A relaxation stops, often at its first step in the second functional, once it is predicted to gain under 4 meV more in the first or 8 meV in the second, and that gain is counted. One that runs out of steps may have up to 50 meV left. The size correction (after Kumagai and Oba) uses a static permittivity of 20 to 22 by axis, from our DFT code's perturbation theory with r²SCAN. That functional gives this crystal a direct gap of only 0.41 eV, so the permittivity is a rough one, from a coarse k-mesh that avoids the points of high symmetry.", "Aligned by the mean electrostatic potential, HSE06's valence-band top lies 0.20 eV below r²SCAN+rVV10's, and its conduction-band bottom 0.19 eV above r²SCAN+rVV10's, whose gap is 0.30 eV with the supercell's settings. Unless it is said below, a deep level stays put while those edges move, so its depth changes by that edge's shift.", "The level (0/−1) is shallow: no deeper state of its hole was found by a search that began in PBEsol, and a hydrogen-like model with a calculated band mass of 0.18 free-electron masses binds it by under 0.01 eV.", "At a charge of −1, it has 3 Ag at 2.25 Å and 3 Ba at 3.13 to 3.16 Å, where As had 3 Ag at 2.66 Å and 6 Ba at 3.47 Å (of which 3 Ba are now 3.74 Å away), and lies 0.4 Å off the site.", "With the Fermi level at the valence-band top, the formation energy is 5.43 eV at a charge of +1. By these runs that charge is never stable, and in a larger cell the defect may not keep it.", "The remaining notes are on the crystal's structure and ground state.", "In r²SCAN+rVV10, a gap as narrow as this crystal's is often half the real one, or less."]}, "run_times": {"this_property": ["Our DFT code, r²SCAN single point, 2 runs (6 atoms): 6 s (75 k-points) and 8 s (320 k-points) on 4 vCPUs (AMD EPYC).", "Our DFT code, r²SCAN single point with band energies, 2 runs (6 atoms, 196 k-points): 8 s (bands at 3 k-points) and 19 s (bands at 76 k-points) on 4 vCPUs (AMD EPYC).", "Our DFT code, HSE06 single point (6 atoms, 108 k-points): 23 s on 16 vCPUs (Intel Xeon).", "Our DFT code, r²SCAN single point with band energies (6 atoms, 196 k-points, bands at 4 k-points): 10 s on 4 vCPUs (Intel Xeon).", "Our DFT code, r²SCAN DFPT permittivity and Born charges with their ground state (6 atoms, 75 k-points): 5.0 min on 4 vCPUs (Intel Xeon).", "Our DFT code, r²SCAN DFPT Γ-point phonons with their ground state (6 atoms, 75 k-points): 16 min on 4 vCPUs (Intel Xeon).", "pydefect, finite-size charge corrections, 12 runs: 2 to 3 s each on 4 vCPUs, summing to 27 s.", "Its runs, timed or not, include those on the perfect crystal, and any on an element, but not those behind its hull of competing phases."]}}